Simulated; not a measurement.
{"material": "amorphous Al₀.₇Sc₀.₃O₁.₅ on 4H-SiC", "family": "amorphous insulators on GaN and silicon carbide", "design": {"channel": "4H-SiC", "host": "Al", "guest": "Sc", "share": 0.3, "nitrogen": 0}, "what": "one periodic stack of amorphous Al₀.₇Sc₀.₃O₁.₅ and 4H-SiC(0001), with two interfaces", "formula": "Al31Sc13C120H24O78Si120", "method": "Quenched from the melt with the learned potential PET-MAD, and partly relaxed in r²SCAN with the channel's inner planes held. The barriers use this stack's line-up, HSE06 edges for the channel, and dielectric-dependent PBE0 edges for the vibrating glass. The channel is two mirrored halves, whose backs are capped with hydrogen and face each other across a gap.", "check_against_measurements": {"summary": "Barriers for holes were compared with 18 photoemission values from three groups, mostly of simple oxides on GaN. A change of insulator within one group's values was 0.63 eV off, against 1.03 eV for predicting no change, but among the metal oxides alone it was hardly better than predicting no change. Barriers for electrons failed the same check (1.6 eV off, no better than no change), and oxynitrides, the interface's own dipole and the other properties are unchecked.", "properties": {"barrier for holes": {"bar": "missed, with an error in a change of 0.63 eV, where 0.5 was allowed and predicting no change gives 1.03", "least_change_taken_as_resolved": "0.65 eV"}}, "failed": {"barrier for electrons": "an error in a change of 1.63 eV, against a bar of 0.50 and 1.60 for predicting no change"}}, "known_limit": "Against 12 measured cases on GaN and SiC, ten of this method's conduction edges were within about 0.8 eV, as often high as low. MgO's was about 3 eV too low, and that of an oxide of Al and Ti 1.5 eV too high. So a change in the barrier for electrons between insulators was no better than predicting none.", "caveats": ["By our own rule, a cell is partly crystallised if its cations' strongest Bragg peak is over half a perfect crystal's. Glassy ones have 0.15 to 0.4 of it, and some lie between.", "The hybrid's gaps of these glasses can miss those of real films by about 2 eV either way. Silica's is 9.9 eV against a measured 8.9 (Afanas'ev and Stesmans, 2000), and MgO's barriers on GaN are 2.3 eV for holes and 0.1 for electrons, against a measured 1.2 and 2.8 (Supardan and colleagues, 2019)."], "against_photoemission": "This very pair wasn't compared. In the check's Al₂O₃ on 4H-SiC, the insulator's conduction edge over the channel's valence edge is 0.82 eV below one group's measured value, and the barrier for holes is 0.71 eV above one group's measured value. This design may miss by another amount.", "quench_ps": 13.8, "partly_crystallised": false, "strongest_bragg_peak_of_the_cations": 0.226, "barriers_ev": {"electrons": 0.453, "holes": 3.186}, "r2scan_gap_at_one_k_point_ev": 2.283, "largest_force_left_ev_angstrom": 0.032, "structure_from_learned_potential": {"lattice_angstrom": [[9.228, 5.328, 0.0], [-9.228, 5.328, 0.0], [0.0, 0.0, 45.208]], "sites_fractional": [["Si", 0.997, 0.5018, 0.6047], ["Si", 0.1656, 0.8343, 0.6051], ["Si", 0.9989, 0.9977, 0.6061], ["Si", 0.1637, 0.3357, 0.6054], ["Si", 0.3353, 0.6683, 0.6052], ["Si", 0.3314, 0.1705, 0.6054], ["Si", 0.4991, 0.4991, 0.6063], ["Si", 0.6634, 0.8331, 0.6076], ["Si", 0.498, 0.9993, 0.606], ["Si", 0.6597, 0.3324, 0.6064], ["Si", 0.8338, 0.6723, 0.606], ["Si", 0.8333, 0.1727, 0.6088], ["C", 0.1664, 0.6681, 0.5917], ["C", 0.3313, 0.0015, 0.5926], ["C", 0.163, 0.1664, 0.592], ["C", 0.334, 0.5008, 0.5923], ["C", 0.5003, 0.8346, 0.5919], ["C", 0.4981, 0.3341, 0.5915], ["C", 0.6657, 0.6678, 0.5927], ["C", 0.8322, 0.0024, 0.5946], ["C", 0.6658, 0.1686, 0.5933], ["C", 0.8286, 0.5006, 0.593], ["C", 0.9999, 0.8339, 0.5916], ["C", 0.9969, 0.3355, 0.5921], ["Si", 0.1668, 0.6669, 0.5501], ["Si", 0.3328, 0.0002, 0.5505], ["Si", 0.1658, 0.1664, 0.5504], ["Si", 0.3337, 0.5001, 0.5505], ["Si", 0.5004, 0.8335, 0.5505], ["Si", 0.4998, 0.3336, 0.5501], ["Si", 0.6663, 0.6669, 0.5508], ["Si", 0.833, 0.0008, 0.5515], ["Si", 0.667, 0.1672, 0.551], ["Si", 0.832, 0.4998, 0.5506], ["Si", 1.0, 0.8335, 0.5501], ["Si", 0.999, 0.3332, 0.5505], ["C", 0.1667, 0.5, 0.5367], ["C", 0.3333, 0.8333, 0.5367], ["C", 0.1667, 1.0, 0.5367], ["C", 0.3333, 0.3333, 0.5367], ["C", 0.5, 0.6667, 0.5367], ["C", 0.5, 0.1667, 0.5367], ["C", 0.6667, 0.5, 0.5367], ["C", 0.8333, 0.8333, 0.5367], ["C", 0.6667, 1.0, 0.5367], ["C", 0.8333, 0.3333, 0.5367], ["C", 0.0, 0.6667, 0.5367], ["C", 0.0, 0.1667, 0.5367], ["Si", 0.1667, 0.5, 0.4948], ["Si", 0.3333, 0.8333, 0.4948], ["Si", 0.1667, 1.0, 0.4948], ["Si", 0.3333, 0.3333, 0.4948], ["Si", 0.5, 0.6667, 0.4948], ["Si", 0.5, 0.1667, 0.4948], ["Si", 0.6667, 0.5, 0.4948], ["Si", 0.8333, 0.8333, 0.4948], ["Si", 0.6667, 1.0, 0.4948], ["Si", 0.8333, 0.3333, 0.4948], ["Si", 0.0, 0.6667, 0.4948], ["Si", 0.0, 0.1667, 0.4948], ["C", 0.1667, 0.6667, 0.4808], ["C", 0.3333, 0.0, 0.4808], ["C", 0.1667, 0.1667, 0.4808], ["C", 0.3333, 0.5, 0.4808], ["C", 0.5, 0.8333, 0.4808], ["C", 0.5, 0.3333, 0.4808], ["C", 0.6667, 0.6667, 0.4808], ["C", 0.8333, 0.0, 0.4808], ["C", 0.6667, 0.1667, 0.4808], ["C", 0.8333, 0.5, 0.4808], ["C", 0.0, 0.8333, 0.4808], ["C", 0.0, 0.3333, 0.4808], ["Si", 0.1667, 0.6667, 0.4391], ["Si", 0.3333, 0.0, 0.4391], ["Si", 0.1667, 0.1667, 0.4391], ["Si", 0.3333, 0.5, 0.4391], ["Si", 0.5, 0.8333, 0.4391], ["Si", 0.5, 0.3333, 0.4391], ["Si", 0.6667, 0.6667, 0.4391], ["Si", 0.8333, 0.0, 0.4391], ["Si", 0.6667, 0.1667, 0.4391], ["Si", 0.8333, 0.5, 0.4391], ["Si", 0.0, 0.8333, 0.4391], ["Si", 0.0, 0.3333, 0.4391], ["C", 1.0, 0.5, 0.4253], ["C", 0.1667, 0.8333, 0.4253], ["C", 0.0, 0.0, 0.4253], ["C", 0.1667, 0.3333, 0.4253], ["C", 0.3333, 0.6667, 0.4253], ["C", 0.3333, 0.1667, 0.4253], ["C", 0.5, 0.5, 0.4253], ["C", 0.6667, 0.8333, 0.4253], ["C", 0.5, 1.0, 0.4253], ["C", 0.6667, 0.3333, 0.4253], ["C", 0.8333, 0.6667, 0.4253], ["C", 0.8333, 0.1667, 0.4253], ["Si", 1.0, 0.5, 0.3834], ["Si", 0.1667, 0.8333, 0.3834], ["Si", 0.0, 0.0, 0.3834], ["Si", 0.1667, 0.3333, 0.3834], ["Si", 0.3333, 0.6667, 0.3834], ["Si", 0.3333, 0.1667, 0.3834], ["Si", 0.5, 0.5, 0.3834], ["Si", 0.6667, 0.8333, 0.3834], ["Si", 0.5, 1.0, 0.3834], ["Si", 0.6667, 0.3333, 0.3834], ["Si", 0.8333, 0.6667, 0.3834], ["Si", 0.8333, 0.1667, 0.3834], ["C", 0.1667, 0.6667, 0.3695], ["C", 0.3333, 0.0, 0.3695], ["C", 0.1667, 0.1667, 0.3695], ["C", 0.3333, 0.5, 0.3695], ["C", 0.5, 0.8333, 0.3695], ["C", 0.5, 0.3333, 0.3695], ["C", 0.6667, 0.6667, 0.3695], ["C", 0.8333, 0.0, 0.3695], ["C", 0.6667, 0.1667, 0.3695], ["C", 0.8333, 0.5, 0.3695], ["C", 0.0, 0.8333, 0.3695], ["C", 0.0, 0.3333, 0.3695], ["H", 0.1667, 0.6667, 0.3458], ["H", 0.3333, 0.0, 0.3458], ["H", 0.1667, 0.1667, 0.3458], ["H", 0.3333, 0.5, 0.3458], ["H", 0.5, 0.8333, 0.3458], ["H", 0.5, 0.3333, 0.3458], ["H", 0.6667, 0.6667, 0.3458], ["H", 0.8333, 0.0, 0.3458], ["H", 0.6667, 0.1667, 0.3458], ["H", 0.8333, 0.5, 0.3458], ["H", 0.0, 0.8333, 0.3458], ["H", 0.0, 0.3333, 0.3458], ["Si", 0.0052, 0.5068, 0.999], ["Si", 0.1684, 0.8384, 0.0005], ["Si", 0.0046, 0.001, 0.0001], ["Si", 0.1744, 0.343, 0.9982], ["Si", 0.3352, 0.6708, 0.9999], ["Si", 0.3412, 0.1696, 0.9986], ["Si", 0.5031, 0.5056, 0.9989], ["Si", 0.6716, 0.8435, 0.9985], ["Si", 0.4969, 0.0001, 0.0009], ["Si", 0.6706, 0.3378, 0.0007], ["Si", 0.8377, 0.6699, 0.9987], ["Si", 0.839, 0.1702, 0.9997], ["C", 0.1697, 0.6715, 0.0138], ["C", 0.334, 0.0028, 0.0149], ["C", 0.1717, 0.1722, 0.0116], ["C", 0.3362, 0.505, 0.0139], ["C", 0.5029, 0.8358, 0.0136], ["C", 0.5032, 0.3383, 0.0136], ["C", 0.6709, 0.6735, 0.0121], ["C", 0.8386, 0.0043, 0.0137], ["C", 0.6693, 0.1674, 0.0132], ["C", 0.8382, 0.5045, 0.0137], ["C", 0.0021, 0.836, 0.0144], ["C", 0.0045, 0.3383, 0.0128], ["Si", 0.1671, 0.6673, 0.0556], ["Si", 0.3333, 0.0005, 0.056], ["Si", 0.1678, 0.168, 0.0547], ["Si", 0.3336, 0.5006, 0.0555], ["Si", 0.5005, 0.8333, 0.0555], ["Si", 0.5002, 0.3342, 0.0553], ["Si", 0.6674, 0.668, 0.0547], ["Si", 0.834, 0.0003, 0.0556], ["Si", 0.6672, 0.1666, 0.0554], ["Si", 0.8344, 0.5012, 0.0554], ["Si", 0.0001, 0.8336, 0.0558], ["Si", 0.001, 0.3343, 0.0551], ["C", 0.1667, 0.5, 0.0695], ["C", 0.3333, 0.8333, 0.0695], ["C", 0.1667, 1.0, 0.0695], ["C", 0.3333, 0.3333, 0.0695], ["C", 0.5, 0.6667, 0.0695], ["C", 0.5, 0.1667, 0.0695], ["C", 0.6667, 0.5, 0.0695], ["C", 0.8333, 0.8333, 0.0695], ["C", 0.6667, 1.0, 0.0695], ["C", 0.8333, 0.3333, 0.0695], ["C", 0.0, 0.6667, 0.0695], ["C", 0.0, 0.1667, 0.0695], ["Si", 0.1667, 0.5, 0.1114], ["Si", 0.3333, 0.8333, 0.1114], ["Si", 0.1667, 1.0, 0.1114], ["Si", 0.3333, 0.3333, 0.1114], ["Si", 0.5, 0.6667, 0.1114], ["Si", 0.5, 0.1667, 0.1114], ["Si", 0.6667, 0.5, 0.1114], ["Si", 0.8333, 0.8333, 0.1114], ["Si", 0.6667, 1.0, 0.1114], ["Si", 0.8333, 0.3333, 0.1114], ["Si", 0.0, 0.6667, 0.1114], ["Si", 0.0, 0.1667, 0.1114], ["C", 0.1667, 0.6667, 0.1253], ["C", 0.3333, 0.0, 0.1253], ["C", 0.1667, 0.1667, 0.1253], ["C", 0.3333, 0.5, 0.1253], ["C", 0.5, 0.8333, 0.1253], ["C", 0.5, 0.3333, 0.1253], ["C", 0.6667, 0.6667, 0.1253], ["C", 0.8333, 0.0, 0.1253], ["C", 0.6667, 0.1667, 0.1253], ["C", 0.8333, 0.5, 0.1253], ["C", 0.0, 0.8333, 0.1253], ["C", 0.0, 0.3333, 0.1253], ["Si", 0.1667, 0.6667, 0.1671], ["Si", 0.3333, 0.0, 0.1671], ["Si", 0.1667, 0.1667, 0.1671], ["Si", 0.3333, 0.5, 0.1671], ["Si", 0.5, 0.8333, 0.1671], ["Si", 0.5, 0.3333, 0.1671], ["Si", 0.6667, 0.6667, 0.1671], ["Si", 0.8333, 0.0, 0.1671], ["Si", 0.6667, 0.1667, 0.1671], ["Si", 0.8333, 0.5, 0.1671], ["Si", 0.0, 0.8333, 0.1671], ["Si", 0.0, 0.3333, 0.1671], ["C", 1.0, 0.5, 0.1809], ["C", 0.1667, 0.8333, 0.1809], ["C", 0.0, 0.0, 0.1809], ["C", 0.1667, 0.3333, 0.1809], ["C", 0.3333, 0.6667, 0.1809], ["C", 0.3333, 0.1667, 0.1809], ["C", 0.5, 0.5, 0.1809], ["C", 0.6667, 0.8333, 0.1809], ["C", 0.5, 1.0, 0.1809], ["C", 0.6667, 0.3333, 0.1809], ["C", 0.8333, 0.6667, 0.1809], ["C", 0.8333, 0.1667, 0.1809], ["Si", 1.0, 0.5, 0.2228], ["Si", 0.1667, 0.8333, 0.2228], ["Si", 0.0, 0.0, 0.2228], ["Si", 0.1667, 0.3333, 0.2228], ["Si", 0.3333, 0.6667, 0.2228], ["Si", 0.3333, 0.1667, 0.2228], ["Si", 0.5, 0.5, 0.2228], ["Si", 0.6667, 0.8333, 0.2228], ["Si", 0.5, 1.0, 0.2228], ["Si", 0.6667, 0.3333, 0.2228], ["Si", 0.8333, 0.6667, 0.2228], ["Si", 0.8333, 0.1667, 0.2228], ["C", 0.1667, 0.6667, 0.2367], ["C", 0.3333, 0.0, 0.2367], ["C", 0.1667, 0.1667, 0.2367], ["C", 0.3333, 0.5, 0.2367], ["C", 0.5, 0.8333, 0.2367], ["C", 0.5, 0.3333, 0.2367], ["C", 0.6667, 0.6667, 0.2367], ["C", 0.8333, 0.0, 0.2367], ["C", 0.6667, 0.1667, 0.2367], ["C", 0.8333, 0.5, 0.2367], ["C", 0.0, 0.8333, 0.2367], ["C", 0.0, 0.3333, 0.2367], ["H", 0.1667, 0.6667, 0.2604], ["H", 0.3333, 0.0, 0.2604], ["H", 0.1667, 0.1667, 0.2604], ["H", 0.3333, 0.5, 0.2604], ["H", 0.5, 0.8333, 0.2604], ["H", 0.5, 0.3333, 0.2604], ["H", 0.6667, 0.6667, 0.2604], ["H", 0.8333, 0.0, 0.2604], ["H", 0.6667, 0.1667, 0.2604], ["H", 0.8333, 0.5, 0.2604], ["H", 0.0, 0.8333, 0.2604], ["H", 0.0, 0.3333, 0.2604], ["O", 0.8357, 0.1903, 0.6448], ["Sc", 0.4132, 0.262, 0.7707], ["O", 0.5731, 0.0084, 0.7617], ["Al", 0.1693, 0.6591, 0.6549], ["O", 0.6832, 0.8839, 0.9621], ["O", 0.1861, 0.0899, 0.8519], ["Sc", 0.5521, 0.059, 0.6807], ["Al", 0.4431, 0.3104, 0.8972], ["O", 0.784, 0.1596, 0.8017], ["Al", 0.0321, 0.8484, 0.6669], ["Sc", 0.8089, 0.5101, 0.6672], ["O", 0.8515, 0.6767, 0.9631], ["Al", 0.8007, 0.4258, 0.8801], ["Al", 0.3414, 0.6985, 0.7118], ["O", 0.1889, 0.3705, 0.9612], ["O", 0.644, 0.5102, 0.692], ["O", 0.0562, 0.7863, 0.9111], ["Al", 0.9606, 0.8196, 0.9398], ["Sc", 0.5882, 0.0794, 0.8773], ["Al", 0.0045, 0.927, 0.8323], ["O", 0.3354, 0.1913, 0.6412], ["O", 0.344, 0.0511, 0.7439], ["O", 0.8942, 0.9436, 0.8616], ["Al", 0.3572, 0.5196, 0.9427], ["O", 0.3197, 0.5389, 0.8541], ["Al", 0.6292, 0.1626, 0.7851], ["O", 0.334, 0.6709, 0.9629], ["O", 0.1787, 0.6407, 0.6934], ["O", 0.6509, 0.8159, 0.6434], ["Sc", 0.5186, 0.8708, 0.9331], ["O", 0.7667, 0.6163, 0.7608], ["Sc", 0.1479, 0.1784, 0.6652], ["O", 0.84, 0.8635, 0.919], ["Al", 0.0683, 0.2241, 0.7344], ["O", 0.0218, 0.5142, 0.9626], ["O", 0.851, 0.6902, 0.6426], ["O", 0.9052, 0.1093, 0.7515], ["O", 0.8891, 0.4026, 0.6935], ["O", 0.0003, 0.521, 0.6412], ["O", 0.5756, 0.1241, 0.9199], ["O", 0.2987, 0.7257, 0.7493], ["O", 0.9628, 0.6878, 0.6922], ["O", 0.1555, 0.8159, 0.643], ["O", 0.2317, 0.215, 0.739], ["O", 0.0873, 0.8191, 0.8446], ["Sc", 0.0094, 0.3465, 0.9354], ["Al", 0.4029, 0.9259, 0.7456], ["Al", 0.1392, 0.486, 0.8701], ["O", 0.3315, 0.3076, 0.6903], ["Sc", 0.0475, 0.1423, 0.8753], ["O", 0.3675, 0.418, 0.907], ["Sc", 0.9035, 0.3318, 0.8296], ["O", 0.8579, 0.1683, 0.9629], ["Al", 0.8839, 0.2365, 0.6823], ["O", 0.354, 0.1574, 0.9633], ["O", 0.4717, 0.9826, 0.9651], ["O", 0.6322, 0.3837, 0.9025], ["O", 0.3339, 0.3048, 0.8068], ["O", 0.0023, 0.5258, 0.8585], ["O", 0.3244, 0.6682, 0.6412], ["O", 0.4768, 0.1661, 0.8023], ["Al", 0.8647, 0.0168, 0.9428], ["Al", 0.1731, 0.5484, 0.764], ["O", 0.7246, 0.8624, 0.7774], ["O", 0.0122, 0.9825, 0.6426], ["Al", 0.4799, 0.3245, 0.6661], ["O", 0.1467, 0.0008, 0.6905], ["O", 0.7423, 0.2645, 0.8578], ["O", 0.5043, 0.4907, 0.643], ["O", 0.4147, 0.0555, 0.8563], ["Al", 0.6179, 0.5353, 0.8477], ["O", 0.6841, 0.325, 0.7653], ["Sc", 0.5844, 0.6642, 0.6731], ["O", 0.6835, 0.7612, 0.7153], ["Sc", 0.7038, 0.9491, 0.7339], ["O", 0.6152, 0.6646, 0.8719], ["O", 0.5615, 0.5797, 0.813], ["O", 0.4911, 0.5118, 0.9634], ["Sc", 0.2226, 0.9382, 0.8807], ["O", 0.8591, 0.3758, 0.9126], ["O", 0.4858, 0.4558, 0.7448], ["Al", 0.2978, 0.1216, 0.712], ["O", 0.9961, 0.0475, 0.8071], ["O", 0.1776, 0.4221, 0.7379], ["O", 0.8692, 0.747, 0.8151], ["O", 0.6439, 0.9333, 0.8919], ["O", 0.9922, 0.9834, 0.9631], ["Al", 0.3362, 0.4158, 0.7215], ["O", 0.1533, 0.331, 0.6408], ["Al", 0.8563, 0.0439, 0.7888], ["Al", 0.6542, 0.5892, 0.7288], ["O", 0.3265, 0.1268, 0.9068], ["O", 0.4934, 0.9947, 0.6414], ["O", 0.1587, 0.8399, 0.9642], ["O", 0.3372, 0.8814, 0.9143], ["O", 0.0484, 0.3075, 0.8546], ["O", 0.0276, 0.2155, 0.6961], ["O", 0.9723, 0.1551, 0.9145], ["Al", 0.9471, 0.6422, 0.835], ["O", 0.4704, 0.1824, 0.6917], ["O", 0.0041, 0.5436, 0.75], ["O", 0.2274, 0.51, 0.7967], ["O", 0.7345, 0.0923, 0.7006], ["O", 0.6766, 0.3416, 0.9656], ["Al", 0.388, 0.0518, 0.9378], ["O", 0.4064, 0.5865, 0.7016], ["O", 0.9119, 0.5087, 0.8057], ["O", 0.4486, 0.6759, 0.9167], ["O", 0.4716, 0.3551, 0.8569], ["O", 0.6454, 0.3393, 0.6435], ["O", 0.7821, 0.5473, 0.8559], ["Al", 0.0084, 0.569, 0.7111], ["Al", 0.7253, 0.7083, 0.7914], ["Al", 0.3752, 0.1842, 0.835], ["O", 0.1589, 0.5154, 0.9083], ["Al", 0.4349, 0.5795, 0.8857], ["O", 0.4565, 0.887, 0.7094], ["Al", 0.7458, 0.8445, 0.886], ["Al", 0.836, 0.4955, 0.7707], ["Sc", 0.1602, 0.6966, 0.9342], ["Al", 0.6903, 0.3067, 0.9304], ["Al", 0.3486, 0.4761, 0.8167]]}, "structure_after_r2scan": {"lattice_angstrom": [[9.228, 5.328, 0.0], [-9.228, 5.328, 0.0], [0.0, 0.0, 45.208]], "sites_fractional": [["Si", 0.996, 0.4982, 0.6048], ["Si", 0.1645, 0.8311, 0.6053], ["Si", 0.9975, 0.9945, 0.6063], ["Si", 0.1623, 0.3323, 0.6059], ["Si", 0.3342, 0.6654, 0.6055], ["Si", 0.3307, 0.1673, 0.6055], ["Si", 0.4977, 0.4956, 0.6065], ["Si", 0.6618, 0.8298, 0.608], ["Si", 0.4965, 0.9962, 0.6061], ["Si", 0.6582, 0.3285, 0.6064], ["Si", 0.8325, 0.6693, 0.6063], ["Si", 0.8315, 0.1688, 0.609], ["C", 0.1654, 0.6653, 0.5918], ["C", 0.3301, 0.9987, 0.5927], ["C", 0.1622, 0.1637, 0.5922], ["C", 0.3326, 0.498, 0.5926], ["C", 0.4992, 0.8318, 0.5921], ["C", 0.4971, 0.3314, 0.5915], ["C", 0.6645, 0.665, 0.593], ["C", 0.8309, 0.9994, 0.5948], ["C", 0.6646, 0.1654, 0.5933], ["C", 0.8278, 0.498, 0.5933], ["C", 0.9987, 0.831, 0.5917], ["C", 0.9959, 0.3322, 0.5923], ["Si", 0.1667, 0.6665, 0.5502], ["Si", 0.3325, 0.9996, 0.5506], ["Si", 0.1656, 0.1659, 0.5506], ["Si", 0.3335, 0.4996, 0.5507], ["Si", 0.5003, 0.833, 0.5506], ["Si", 0.4996, 0.3331, 0.5502], ["Si", 0.6661, 0.6663, 0.5509], ["Si", 0.8327, 0.0002, 0.5516], ["Si", 0.6667, 0.1666, 0.5511], ["Si", 0.8317, 0.4993, 0.5507], ["Si", 0.9998, 0.833, 0.5502], ["Si", 0.9988, 0.3326, 0.5506], ["C", 0.1667, 0.5, 0.5367], ["C", 0.3333, 0.8333, 0.5367], ["C", 0.1667, 1.0, 0.5367], ["C", 0.3333, 0.3333, 0.5367], ["C", 0.5, 0.6667, 0.5367], ["C", 0.5, 0.1667, 0.5367], ["C", 0.6667, 0.5, 0.5367], ["C", 0.8333, 0.8333, 0.5367], ["C", 0.6667, 1.0, 0.5367], ["C", 0.8333, 0.3333, 0.5367], ["C", 0.0, 0.6667, 0.5367], ["C", 0.0, 0.1667, 0.5367], ["Si", 0.1667, 0.5, 0.4948], ["Si", 0.3333, 0.8333, 0.4948], ["Si", 0.1667, 1.0, 0.4948], ["Si", 0.3333, 0.3333, 0.4948], ["Si", 0.5, 0.6667, 0.4948], ["Si", 0.5, 0.1667, 0.4948], ["Si", 0.6667, 0.5, 0.4948], ["Si", 0.8333, 0.8333, 0.4948], ["Si", 0.6667, 1.0, 0.4948], ["Si", 0.8333, 0.3333, 0.4948], ["Si", 0.0, 0.6667, 0.4948], ["Si", 0.0, 0.1667, 0.4948], ["C", 0.1667, 0.6667, 0.4808], ["C", 0.3333, 0.0, 0.4808], ["C", 0.1667, 0.1667, 0.4808], ["C", 0.3333, 0.5, 0.4808], ["C", 0.5, 0.8333, 0.4808], ["C", 0.5, 0.3333, 0.4808], ["C", 0.6667, 0.6667, 0.4808], ["C", 0.8333, 0.0, 0.4808], ["C", 0.6667, 0.1667, 0.4808], ["C", 0.8333, 0.5, 0.4808], ["C", 0.0, 0.8333, 0.4808], ["C", 0.0, 0.3333, 0.4808], ["Si", 0.1667, 0.6667, 0.4391], ["Si", 0.3333, 0.0, 0.4391], ["Si", 0.1667, 0.1667, 0.4391], ["Si", 0.3333, 0.5, 0.4391], ["Si", 0.5, 0.8333, 0.4391], ["Si", 0.5, 0.3333, 0.4391], ["Si", 0.6667, 0.6667, 0.4391], ["Si", 0.8333, 0.0, 0.4391], ["Si", 0.6667, 0.1667, 0.4391], ["Si", 0.8333, 0.5, 0.4391], ["Si", 0.0, 0.8333, 0.4391], ["Si", 0.0, 0.3333, 0.4391], ["C", 1.0, 0.5, 0.4253], ["C", 0.1667, 0.8333, 0.4253], ["C", 0.0, 0.0, 0.4253], ["C", 0.1667, 0.3333, 0.4253], ["C", 0.3333, 0.6667, 0.4253], ["C", 0.3333, 0.1667, 0.4253], ["C", 0.5, 0.5, 0.4253], ["C", 0.6667, 0.8333, 0.4253], ["C", 0.5, 1.0, 0.4253], ["C", 0.6667, 0.3333, 0.4253], ["C", 0.8333, 0.6667, 0.4253], ["C", 0.8333, 0.1667, 0.4253], ["Si", 1.0, 0.5, 0.3834], ["Si", 0.1667, 0.8333, 0.3834], ["Si", 0.0, 0.0, 0.3834], ["Si", 0.1667, 0.3333, 0.3834], ["Si", 0.3333, 0.6667, 0.3834], ["Si", 0.3333, 0.1667, 0.3834], ["Si", 0.5, 0.5, 0.3834], ["Si", 0.6667, 0.8333, 0.3834], ["Si", 0.5, 1.0, 0.3834], ["Si", 0.6667, 0.3333, 0.3834], ["Si", 0.8333, 0.6667, 0.3834], ["Si", 0.8333, 0.1667, 0.3834], ["C", 0.1667, 0.6667, 0.3695], ["C", 0.3333, 0.0, 0.3695], ["C", 0.1667, 0.1667, 0.3695], ["C", 0.3333, 0.5, 0.3695], ["C", 0.5, 0.8333, 0.3695], ["C", 0.5, 0.3333, 0.3695], ["C", 0.6667, 0.6667, 0.3695], ["C", 0.8333, 0.0, 0.3695], ["C", 0.6667, 0.1667, 0.3695], ["C", 0.8333, 0.5, 0.3695], ["C", 0.0, 0.8333, 0.3695], ["C", 0.0, 0.3333, 0.3695], ["H", 0.1667, 0.6667, 0.3458], ["H", 0.3333, 0.0, 0.3458], ["H", 0.1667, 0.1667, 0.3458], ["H", 0.3333, 0.5, 0.3458], ["H", 0.5, 0.8333, 0.3458], ["H", 0.5, 0.3333, 0.3458], ["H", 0.6667, 0.6667, 0.3458], ["H", 0.8333, 0.0, 0.3458], ["H", 0.6667, 0.1667, 0.3458], ["H", 0.8333, 0.5, 0.3458], ["H", 0.0, 0.8333, 0.3458], ["H", 0.0, 0.3333, 0.3458], ["Si", 0.0032, 0.5032, 0.9994], ["Si", 0.1676, 0.8363, 0.0006], ["Si", 0.003, 0.9982, 0.0005], ["Si", 0.1727, 0.3393, 0.9987], ["Si", 0.3343, 0.668, 0.0001], ["Si", 0.3406, 0.1669, 0.9987], ["Si", 0.5019, 0.5023, 0.9993], ["Si", 0.6702, 0.8402, 0.9991], ["Si", 0.4955, 0.9967, 0.0011], ["Si", 0.6695, 0.335, 0.0008], ["Si", 0.8363, 0.6669, 0.9993], ["Si", 0.8371, 0.167, 0.0], ["C", 0.1687, 0.6692, 0.0136], ["C", 0.3332, 0.0005, 0.015], ["C", 0.1707, 0.1693, 0.0115], ["C", 0.3352, 0.5023, 0.0141], ["C", 0.5018, 0.8332, 0.0138], ["C", 0.5025, 0.3358, 0.0136], ["C", 0.6696, 0.6707, 0.0123], ["C", 0.8375, 0.0018, 0.014], ["C", 0.6677, 0.1647, 0.0132], ["C", 0.8367, 0.5015, 0.0139], ["C", 0.0013, 0.8337, 0.0145], ["C", 0.0031, 0.3354, 0.0129], ["Si", 0.1669, 0.6671, 0.0555], ["Si", 0.333, 0.0001, 0.056], ["Si", 0.1677, 0.1674, 0.0548], ["Si", 0.3334, 0.5002, 0.0555], ["Si", 0.5002, 0.8327, 0.0556], ["Si", 0.5001, 0.3337, 0.0553], ["Si", 0.6671, 0.6675, 0.0549], ["Si", 0.8338, 0.9999, 0.0557], ["Si", 0.6668, 0.166, 0.0554], ["Si", 0.8342, 0.5006, 0.0555], ["Si", 0.0001, 0.8332, 0.0558], ["Si", 0.0006, 0.3338, 0.0552], ["C", 0.1667, 0.5, 0.0695], ["C", 0.3333, 0.8333, 0.0695], ["C", 0.1667, 1.0, 0.0695], ["C", 0.3333, 0.3333, 0.0695], ["C", 0.5, 0.6667, 0.0695], ["C", 0.5, 0.1667, 0.0695], ["C", 0.6667, 0.5, 0.0695], ["C", 0.8333, 0.8333, 0.0695], ["C", 0.6667, 1.0, 0.0695], ["C", 0.8333, 0.3333, 0.0695], ["C", 0.0, 0.6667, 0.0695], ["C", 0.0, 0.1667, 0.0695], ["Si", 0.1667, 0.5, 0.1114], ["Si", 0.3333, 0.8333, 0.1114], ["Si", 0.1667, 1.0, 0.1114], ["Si", 0.3333, 0.3333, 0.1114], ["Si", 0.5, 0.6667, 0.1114], ["Si", 0.5, 0.1667, 0.1114], ["Si", 0.6667, 0.5, 0.1114], ["Si", 0.8333, 0.8333, 0.1114], ["Si", 0.6667, 1.0, 0.1114], ["Si", 0.8333, 0.3333, 0.1114], ["Si", 0.0, 0.6667, 0.1114], ["Si", 0.0, 0.1667, 0.1114], ["C", 0.1667, 0.6667, 0.1253], ["C", 0.3333, 0.0, 0.1253], ["C", 0.1667, 0.1667, 0.1253], ["C", 0.3333, 0.5, 0.1253], ["C", 0.5, 0.8333, 0.1253], ["C", 0.5, 0.3333, 0.1253], ["C", 0.6667, 0.6667, 0.1253], ["C", 0.8333, 0.0, 0.1253], ["C", 0.6667, 0.1667, 0.1253], ["C", 0.8333, 0.5, 0.1253], ["C", 0.0, 0.8333, 0.1253], ["C", 0.0, 0.3333, 0.1253], ["Si", 0.1667, 0.6667, 0.1671], ["Si", 0.3333, 0.0, 0.1671], ["Si", 0.1667, 0.1667, 0.1671], ["Si", 0.3333, 0.5, 0.1671], ["Si", 0.5, 0.8333, 0.1671], ["Si", 0.5, 0.3333, 0.1671], ["Si", 0.6667, 0.6667, 0.1671], ["Si", 0.8333, 0.0, 0.1671], ["Si", 0.6667, 0.1667, 0.1671], ["Si", 0.8333, 0.5, 0.1671], ["Si", 0.0, 0.8333, 0.1671], ["Si", 0.0, 0.3333, 0.1671], ["C", 1.0, 0.5, 0.1809], ["C", 0.1667, 0.8333, 0.1809], ["C", 0.0, 0.0, 0.1809], ["C", 0.1667, 0.3333, 0.1809], ["C", 0.3333, 0.6667, 0.1809], ["C", 0.3333, 0.1667, 0.1809], ["C", 0.5, 0.5, 0.1809], ["C", 0.6667, 0.8333, 0.1809], ["C", 0.5, 1.0, 0.1809], ["C", 0.6667, 0.3333, 0.1809], ["C", 0.8333, 0.6667, 0.1809], ["C", 0.8333, 0.1667, 0.1809], ["Si", 1.0, 0.5, 0.2228], ["Si", 0.1667, 0.8333, 0.2228], ["Si", 0.0, 0.0, 0.2228], ["Si", 0.1667, 0.3333, 0.2228], ["Si", 0.3333, 0.6667, 0.2228], ["Si", 0.3333, 0.1667, 0.2228], ["Si", 0.5, 0.5, 0.2228], ["Si", 0.6667, 0.8333, 0.2228], ["Si", 0.5, 1.0, 0.2228], ["Si", 0.6667, 0.3333, 0.2228], ["Si", 0.8333, 0.6667, 0.2228], ["Si", 0.8333, 0.1667, 0.2228], ["C", 0.1667, 0.6667, 0.2367], ["C", 0.3333, 0.0, 0.2367], ["C", 0.1667, 0.1667, 0.2367], ["C", 0.3333, 0.5, 0.2367], ["C", 0.5, 0.8333, 0.2367], ["C", 0.5, 0.3333, 0.2367], ["C", 0.6667, 0.6667, 0.2367], ["C", 0.8333, 0.0, 0.2367], ["C", 0.6667, 0.1667, 0.2367], ["C", 0.8333, 0.5, 0.2367], ["C", 0.0, 0.8333, 0.2367], ["C", 0.0, 0.3333, 0.2367], ["H", 0.1667, 0.6667, 0.2604], ["H", 0.3333, 0.0, 0.2604], ["H", 0.1667, 0.1667, 0.2604], ["H", 0.3333, 0.5, 0.2604], ["H", 0.5, 0.8333, 0.2604], ["H", 0.5, 0.3333, 0.2604], ["H", 0.6667, 0.6667, 0.2604], ["H", 0.8333, 0.0, 0.2604], ["H", 0.6667, 0.1667, 0.2604], ["H", 0.8333, 0.5, 0.2604], ["H", 0.0, 0.8333, 0.2604], ["H", 0.0, 0.3333, 0.2604], ["O", 0.8305, 0.1833, 0.6451], ["Sc", 0.4111, 0.2468, 0.7706], ["O", 0.5681, 0.9914, 0.7616], ["Al", 0.1676, 0.6541, 0.6549], ["O", 0.6799, 0.8783, 0.9625], ["O", 0.1795, 0.074, 0.8525], ["Sc", 0.5533, 0.0496, 0.6805], ["Al", 0.4331, 0.2928, 0.8974], ["O", 0.7759, 0.1406, 0.8021], ["Al", 0.0253, 0.8385, 0.6666], ["Sc", 0.8098, 0.5005, 0.6666], ["O", 0.8509, 0.6722, 0.9637], ["Al", 0.7919, 0.4087, 0.8802], ["Al", 0.3387, 0.6852, 0.7111], ["O", 0.1853, 0.3647, 0.9616], ["O", 0.6401, 0.4945, 0.6919], ["O", 0.051, 0.7784, 0.9117], ["Al", 0.9579, 0.8146, 0.9405], ["Sc", 0.5795, 0.0632, 0.8781], ["Al", 0.9942, 0.9081, 0.8329], ["O", 0.3352, 0.186, 0.6414], ["O", 0.3398, 0.0349, 0.7434], ["O", 0.8864, 0.9266, 0.8624], ["Al", 0.3532, 0.5079, 0.9431], ["O", 0.3121, 0.5208, 0.8543], ["Al", 0.6216, 0.1436, 0.7852], ["O", 0.3325, 0.6655, 0.963], ["O", 0.1754, 0.6311, 0.6933], ["O", 0.6487, 0.811, 0.644], ["Sc", 0.5099, 0.8545, 0.9342], ["O", 0.761, 0.5993, 0.7608], ["Sc", 0.149, 0.1708, 0.665], ["O", 0.8351, 0.8546, 0.9197], ["Al", 0.065, 0.2083, 0.7344], ["O", 0.0192, 0.5077, 0.9628], ["O", 0.8482, 0.6847, 0.6433], ["O", 0.9021, 0.0936, 0.7519], ["O", 0.8867, 0.3919, 0.6937], ["O", 0.9991, 0.5156, 0.6414], ["O", 0.567, 0.1122, 0.9202], ["O", 0.2957, 0.7106, 0.7488], ["O", 0.9593, 0.677, 0.6923], ["O", 0.1516, 0.8093, 0.6431], ["O", 0.2287, 0.2002, 0.7389], ["O", 0.0776, 0.8014, 0.8451], ["Sc", 0.0047, 0.3372, 0.9358], ["Al", 0.3992, 0.9103, 0.7449], ["Al", 0.1317, 0.4705, 0.8702], ["O", 0.3311, 0.2966, 0.6906], ["Sc", 0.0406, 0.1262, 0.8757], ["O", 0.3591, 0.4014, 0.9076], ["Sc", 0.8956, 0.3147, 0.8298], ["O", 0.8556, 0.1623, 0.9632], ["Al", 0.8827, 0.2261, 0.6824], ["O", 0.355, 0.1529, 0.9634], ["O", 0.4656, 0.9718, 0.9655], ["O", 0.6229, 0.3688, 0.9027], ["O", 0.3297, 0.2889, 0.8067], ["O", 0.9941, 0.5086, 0.8585], ["O", 0.3228, 0.664, 0.6416], ["O", 0.4681, 0.1461, 0.8024], ["Al", 0.8594, 0.0089, 0.943], ["Al", 0.1696, 0.5341, 0.7638], ["O", 0.718, 0.8454, 0.7774], ["O", 0.0094, 0.9772, 0.6427], ["Al", 0.4807, 0.3165, 0.6664], ["O", 0.1419, 0.9885, 0.6904], ["O", 0.7345, 0.2472, 0.8583], ["O", 0.5032, 0.4844, 0.6432], ["O", 0.4073, 0.0402, 0.8567], ["Al", 0.6102, 0.5191, 0.848], ["O", 0.6757, 0.3083, 0.7663], ["Sc", 0.5851, 0.6558, 0.6727], ["O", 0.6814, 0.747, 0.7153], ["Sc", 0.7015, 0.935, 0.7337], ["O", 0.6085, 0.6482, 0.8726], ["O", 0.5541, 0.5635, 0.8132], ["O", 0.4886, 0.5051, 0.9639], ["Sc", 0.2155, 0.9225, 0.8809], ["O", 0.8515, 0.363, 0.9129], ["O", 0.4822, 0.4425, 0.745], ["Al", 0.295, 0.1076, 0.7116], ["O", 0.9875, 0.0299, 0.808], ["O", 0.1745, 0.407, 0.7382], ["O", 0.8588, 0.729, 0.8157], ["O", 0.6374, 0.9188, 0.8928], ["O", 0.988, 0.9778, 0.9635], ["Al", 0.3331, 0.4028, 0.7215], ["O", 0.1507, 0.3241, 0.6414], ["Al", 0.8497, 0.0265, 0.7889], ["Al", 0.6499, 0.5737, 0.7285], ["O", 0.3146, 0.1094, 0.9073], ["O", 0.4889, 0.9887, 0.6415], ["O", 0.1596, 0.8386, 0.9639], ["O", 0.3317, 0.8672, 0.9145], ["O", 0.0392, 0.2911, 0.8554], ["O", 0.0254, 0.2036, 0.6963], ["O", 0.9683, 0.1455, 0.9148], ["Al", 0.9386, 0.6246, 0.835], ["O", 0.4686, 0.1705, 0.6918], ["O", 0.9993, 0.5284, 0.7499], ["O", 0.2233, 0.4968, 0.7968], ["O", 0.7342, 0.0821, 0.7012], ["O", 0.6776, 0.3367, 0.9657], ["Al", 0.3773, 0.0367, 0.9386], ["O", 0.4051, 0.5738, 0.7017], ["O", 0.9045, 0.4923, 0.8057], ["O", 0.4442, 0.6607, 0.917], ["O", 0.4632, 0.3383, 0.8572], ["O", 0.6434, 0.3326, 0.6436], ["O", 0.7732, 0.5285, 0.8558], ["Al", 0.0058, 0.5588, 0.7111], ["Al", 0.7178, 0.691, 0.7913], ["Al", 0.3672, 0.1677, 0.8349], ["O", 0.1533, 0.5052, 0.9083], ["Al", 0.4273, 0.5624, 0.8861], ["O", 0.4551, 0.8737, 0.7088], ["Al", 0.7378, 0.8285, 0.8868], ["Al", 0.8301, 0.4786, 0.7705], ["Sc", 0.1528, 0.6861, 0.9347], ["Al", 0.6825, 0.2944, 0.9308], ["Al", 0.3432, 0.4606, 0.8165]]}, "definitions": "The barrier for holes is the channel's valence edge less the insulator's, and that for electrons is the insulator's conduction edge less the channel's. By our own rule, the glass's valence edge passes over one filled level for every 20 anions, which in oxides usually puts it 0.2 to 0.7 eV under the highest, and with nitrogen can put it further. Its conduction edge passes over up to as many empty levels that are spread over fewer than ten atoms.", "run_times": ["r²SCAN and HSE06 on the channel's crystal (8 atoms): 8 s on 16 vCPUs (Intel Xeon).", "melt, quench and vibrations of the glass with PET-MAD, 6 runs (115 atoms): 1,125 to 2,298 s each on 4 vCPUs (AMD EPYC, Intel Xeon).", "r²SCAN relaxation of the glass in the DFT code, 6 runs (115 atoms): 76 to 217 s each on 16 vCPUs (AMD EPYC, Intel Xeon).", "levels of the glass in the DFT code, once with HSE06 and twice with dielectric-dependent PBE0, 6 runs (115 atoms): 185 to 466 s each on 16 vCPUs (AMD EPYC, Intel Xeon).", "melt and quench of the insulator on the channel with PET-MAD, 10 runs (290 atoms): 690 to 1,707 s each on 16 vCPUs (AMD EPYC, Intel Xeon).", "r²SCAN relaxation of the stack in the DFT code, 10 runs (386 atoms): 160 to 316 s each on 16 vCPUs (AMD EPYC, Intel Xeon)."]}